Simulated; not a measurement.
{"title": "Next cycle's ligand exchange, on β-Si₃N₄(0001) with 6.0 NH₂ and 6.0 NH per nm²: first GaMe₃ binds at N–H and loses Me as CH₄; then NH₃ replaces the grafted group's Me with NH₂, releasing CH₄ (twice); and in this step TiCl₄ binds at the grafted group's N–H and loses Cl as HCl", "sort": "next cycle's ligand exchange", "process": "Steps of this sort occur in a precursor's half-cycle of atomic layer deposition. These molecules and this surface are one of many combinations that were calculated for comparison, and need not be a working process.", "equation": "Ga–N–H* + TiCl₄ → Ga–N–TiCl₃* + HCl", "notation": "A star marks what is bound to the surface. The atoms before a grafted atom count the surface's hydrogens that its ligands have taken, and it may be bonded to more. Me is methyl.", "surface": "β-Si₃N₄(0001) with 6.0 NH₂ and 6.0 NH per nm², carrying the product of N–H* + GaMe₃ → N–GaMe₂* + CH₄, and then of N–GaMe₂* + NH₃ → N–GaMe(NH₂)* + CH₄, and then of N–GaMe(NH₂)* + NH₃ → N–Ga(NH₂)₂* + CH₄. Its Ga atom is bonded to one N and one NH₂ of the face's own", "molecules": ["GaMe₃, trimethylgallium (TMGa)", "NH₃, ammonia", "TiCl₄, titanium tetrachloride", "HCl, hydrogen chloride"], "series": [{"series": "on β-Si₃N₄(0001) with 6.0 NH₂ and 6.0 NH per nm²: first GaMe₃ binds at N–H and loses Me as CH₄; then NH₃ replaces the grafted group's Me with NH₂, releasing CH₄ (twice); and in this step TiL₄ binds at the grafted group's N–H and loses L as HL", "what_changes": "the ligand L", "here": "Cl"}, {"series": "on β-Si₃N₄(0001) with 6.0 NH₂ and 6.0 NH per nm², at a grafted M–NH₂: TiCl₄ binds at N–H and loses Cl as HCl", "what_changes": "the hydroxide or amide that is grafted beneath", "here": "Ga(NH₂)₂"}], "method": {"slab": "The slab was cut from the bulk crystal, with five atomic planes. Its lowest layers are held at the bulk's places, and their cut bonds are capped with H. Its top was annealed with the learned potential PET-MAD-S 1.6, and r²SCAN+rVV10 then chose among several forms. The cell has r²SCAN+rVV10's own lattice constants. The crystal's own narrow channels run straight through the slab, to its held back. For this record DFT relaxed all but the 60 held atoms of the slab's 165 (GaSi₄₅N₇₁H₄₈), in a periodic cell of 13.16 by 13.16 Å at 120° (1.50 nm²) that is 27.5 Å high. Any DFT that went into making the slab beforehand, as for its lattice constants, was done in our DFT code, another plane-wave PAW code.", "dft": "Plane-wave PAW DFT in VASP 6.6.1, with a cutoff of 500 eV, the Γ point alone, Gaussian smearing of 0.01 eV and a dipole correction. Each gas is one molecule in a box, at the same cutoff. The PAW datasets are VASP's Cl_h, Ga_d, H_GW, N_GW_new, Si and Ti_sv_GW, whose projectors are applied in real space on slabs. Structures were converged on r²SCAN+rVV10's own forces, to 0.03 eV/Å unless a doubt says otherwise, by our optimiser, in which a learned potential only chooses the next point. Each energy is then a single point from a fresh start, with its total moment held at a whole number. Where a closed shell on a slab had orbitals that polarise easily, or a narrow gap, a start with opposed moments was tried too, and a triplet if that won, if the gap was narrow or, in r²SCAN+rVV10, if one atom had filled and empty levels close together. A molecule with a small gap was tried at other total moments. Other methods began from r²SCAN+rVV10's moments, and on a slab kept an open shell's total. The lowest state is given, and that search can miss a lower one. The values in HSE06-D3(BJ), rev-vdW-DF2 and RPBE are such single points on r²SCAN+rVV10's structures, and not those methods' own minima or saddles. RPBE has no dispersion term, so can put a state that dispersion binds, as it does a large adsorbed molecule, far too high. Short launches in RPBE start each run, seed its spins, and print the charges of r²SCAN+rVV10's orbitals, which they then hold still. Their energies and forces, of which VASP can warn, aren't used.", "search": "Paths were searched with the potential PET-MAD (PET-MAD-S 1.6, learned from r²SCAN without spin), with D3(BJ) added. From 14 choices of reacting atoms it relaxed 321 poses with the bonds half made, tried to climb from 39 of them to saddles, and drove the bonds from 20 other starts, and found 39 paths, repeats included. The choices were of these sorts: at an NH₂ bonded to one Ga, with that group's own hydrogen; at an NH₂ bonded to one Ga, with the proton brought to an NH₂ bonded to one Si; at an NH₂ bonded to one Ga, with the proton brought to an NH bonded to two Si; at an NH₂ bonded to one Ga, with the proton brought to an NH₂ bonded to one Ga. A second learned potential made 174 further searches for saddles and relaxed 200 poses of the adsorbed gas. 8 of the lowest paths were then tried in DFT. The record gives one that runs downhill from the gas if there is one, and otherwise the lowest, preferring those without side reactions. Each saddle has a negative curvature in DFT, and was followed down on both sides. A lower path, or another reaction altogether, may exist. Any barrier between the gas and the path's start wasn't searched for in DFT.", "clusters": "A value “on a cluster” is the slab's in HSE06-D3(BJ), plus the named method's less HSE06-D3(BJ)'s on H18Cl4GaN7Si3Ti, which is cut from each structure around the reacting atoms, with H on its 8 cut bonds. A gas is its own cluster. Those runs are PySCF's, all-electron and scalar-relativistic (X2C), with density fitting and no counterpoise correction. The functionals are in x2c-TZVPPall with added diffuse functions, and the VV10 and rVV10 terms are evaluated on densities that were converged without them. Whatever the cluster leaves out, such as most of a molecule's binding by dispersion, stays the hybrid's. As a test of the cut, the change from r²SCAN+rVV10 to HSE06-D3(BJ) in the barrier differs by 0.00 eV between cluster and slab, or 0% of that value. In six other cases, ωB97M-V's values on a cluster lay a mean 0.07 eV (6%) from its values on the whole slab in our DFT code, mostly binding more, and 0.19 eV (25%) for one adsorption.", "zero_point_terms": "They are harmonic, from the vibrations of 13 atoms at and around the reacting bonds, with all the others held. Each is for r²SCAN+rVV10's own states, and needn't suit a method whose value is between others. DFT's are from central differences of 0.03 Å, which soften the turning of an X–H, so that a free H₂'s or HF's reads up to about 200i cm⁻¹. "}, "known_errors": ["This sort of step missed our check against measurements. Against 4 measured apparent activation energies, of silanes with silica's OH and of water with Al–CH₃, with zero-point terms added, r²SCAN+rVV10 was off by 0.27 eV on average (31% of their mean size), and too low in 2. On the same structures the error was 0.26 eV (30%) in HSE06-D3(BJ), 0.28 eV (33%) in rev-vdW-DF2, 0.48 eV (56%) in RPBE. Of 5 differences over 0.3 eV between those cases, r²SCAN+rVV10 had the right sign in 3, and was off by 0.45 eV (55%) on average. One reference was measured in supercritical CO₂, and one is our slope through two measured rates. No barrier of a metal precursor, or on a nitride, was checked. As a rough test of energies, one molecule's ligand exchanges in r²SCAN+rVV10 released this share of a whole cycle's measured heat, which includes the film's condensation: 72% for Al₂O₃. These checks, and any counts of repeated searches, are from calculations in our DFT code, another code. On our DFT code's structures for 81 cases, VASP's barriers and energies differed from that code's by a mean 0.016 eV in r²SCAN+rVV10 (1.4% of their mean size), by 0.009 eV or less in HSE06-D3(BJ) and RPBE (under 1%), and by 0.031 eV in rev-vdW-DF2 (3%). In the 38 quickest of 64 cases that were repeated whole, r²SCAN+rVV10's values differed by a median 0.013 eV (1%). But three of those searches ended with another path or site, and had values up to fourfold, or 1.5 eV, apart.", "In 97 random steps of this kind, searched with one potential, a second search with twice the tries found a path more than 0.1 eV lower, or one with no barrier, in 16, where barriers averaged 0.9 eV. Three slower ones hadn't ended, and neither search can find a mechanism that wasn't among its routes.", "In our DFT code, a finer k-mesh moved barriers and reaction energies by under 0.01 eV on average (under 1%), and by 0.17 eV at most.", "Energies are electronic ones, extrapolated to no smearing, with no zero-point, thermal or entropy terms and no spin–orbit coupling. They hold for this slab and coverage, and the slab's size wasn't varied for this case."], "doubts": ["Some of these results are doubtful; see the notes after them."], "reacting_bonds": {"site_and_mechanism": "at an NH₂ bonded to one Ga, with the proton brought to an NH₂ bonded to one Si (as the search began, since a pair that it drew together doesn't meet on the path)", "bonds_to_form": ["Ti166–N162"], "bonds_to_break": ["N162–H164", "Ti166–Cl168"], "pairs_that_the_search_drew_together": ["H164–Cl168", "H164–N141"]}, "outcome": "Two saddles were found on the path. The path's largest rise is from the adsorbed complex to the products apart.", "values": [{"quantity": "barrier", "definition": "The energy of saddle 2 less that of the adsorbed complex. It's the path's largest rise from a minimum to a later saddle. The path itself starts 0.86 eV above the latter, and no barrier between those two was calculated. In ωB97M-V on a cluster, another of the path's saddles or minima gives a larger value, which is the one given.", "eV": {"r²SCAN+rVV10": 0.96, "HSE06-D3(BJ)": 0.89, "rev-vdW-DF2": 0.89, "RPBE": 0.88}, "zero_point_term_to_add_eV": {"r²SCAN+rVV10": 0.0}}, {"quantity": "saddle's energy from the gas", "definition": "The energy of saddle 2 less that of the reactants apart. It's negative where the saddle lies below the gas's level. In ωB97M-V on a cluster, another of the path's saddles or minima gives a larger value, which is the one given.", "eV": {"r²SCAN+rVV10": -1.12, "HSE06-D3(BJ)": -1.29, "rev-vdW-DF2": -0.95, "RPBE": -0.01, "ωB97M-V on a cluster": -1.09}, "agreement": "The slab's 3 methods with dispersion agree on the sign, and span 0.34 eV, or 30% of r²SCAN+rVV10's value.", "zero_point_term_to_add_eV": {"r²SCAN+rVV10": 0.03}}, {"quantity": "reverse barrier", "definition": "The energy of saddle 2 less that of the path's end. It's the largest such rise on the way back from the path's end. In ωB97M-V on a cluster, another of the path's saddles or minima gives a larger value, which is the one given.", "eV": {"r²SCAN+rVV10": 0.12, "HSE06-D3(BJ)": 0.15, "rev-vdW-DF2": 0.17, "RPBE": 0.17, "ωB97M-V on a cluster": 0.23}, "agreement": "The slab's 3 methods with dispersion span 0.05 eV, or 42% of r²SCAN+rVV10's value.", "zero_point_term_to_add_eV": {"r²SCAN+rVV10": 0.01}}, {"quantity": "largest rise", "definition": "Each method's own largest rise from one state to a later one, between the reactants and the products, among the states that it calculated. In r²SCAN+rVV10 it's from the adsorbed complex to the products apart.", "eV": {"r²SCAN+rVV10": 1.94, "HSE06-D3(BJ)": 1.86, "rev-vdW-DF2": 1.76, "RPBE": 1.09, "ωB97M-V on a cluster": 1.87}, "agreement": "The slab's 3 methods with dispersion span 0.18 eV, or 9% of r²SCAN+rVV10's value.", "zero_point_term_to_add_eV": {"r²SCAN+rVV10": -0.2}}, {"quantity": "adsorption energy", "definition": "The energy of the adsorbed complex less that of the reactants apart. It's negative where the gas binds, before it reacts. Only places near the reacting sites were searched.", "eV": {"r²SCAN+rVV10": -2.08, "HSE06-D3(BJ)": -2.19, "rev-vdW-DF2": -1.84, "RPBE": -0.88, "ωB97M-V on a cluster": -2.2}, "agreement": "The slab's 3 methods with dispersion agree on the sign, and span 0.35 eV, or 17% of r²SCAN+rVV10's value. RPBE, without dispersion, has the same sign as r²SCAN+rVV10.", "zero_point_term_to_add_eV": {"r²SCAN+rVV10": 0.03}}, {"quantity": "reaction energy", "definition": "The energy of the products apart less that of the reactants apart. It's negative where the step releases energy. The surface after was relaxed from this path's end, and may not be in its lowest form.", "eV": {"r²SCAN+rVV10": -0.14, "HSE06-D3(BJ)": -0.32, "rev-vdW-DF2": -0.09, "RPBE": 0.21, "ωB97M-V on a cluster": -0.33}, "agreement": "The slab's 3 methods with dispersion agree on the sign, and span 0.23 eV, or 164% of r²SCAN+rVV10's value. RPBE, without dispersion, has the opposite sign to r²SCAN+rVV10.", "zero_point_term_to_add_eV": {"r²SCAN+rVV10": -0.17}}, {"quantity": "reaction energy to the lowest product found", "definition": "The same equation's energy, to the lowest product of a separate search over sites and conformers, which a learned potential proposed and DFT relaxed. No path to that product was calculated. This case's series take this value. Its route or site, before it relaxed: at an NH₂ bonded to one Ga, with the proton brought to an NH₂ bonded to one Si. In it N151 is bonded to H154, H159, Si93 and Ga157; N158 is bonded to H161, Ti166 and Ga157; Ti166 is bonded to N158, N162, Cl168, Cl170 and Cl169.", "eV": {"r²SCAN+rVV10": -0.75, "HSE06-D3(BJ)": -0.95, "rev-vdW-DF2": -0.61, "RPBE": -0.04}, "agreement": "The slab's 3 methods with dispersion agree on the sign, and span 0.34 eV, or 45% of r²SCAN+rVV10's value. RPBE, without dispersion, has the same sign as r²SCAN+rVV10."}, {"quantity": "reaction energy before anything leaves", "definition": "The energy of the path's end less that of the reactants apart. At the path's end the acid is a salt, with its proton on N141, 2.1 Å from the halide.", "eV": {"r²SCAN+rVV10": -1.24, "HSE06-D3(BJ)": -1.44, "rev-vdW-DF2": -1.12, "RPBE": -0.18, "ωB97M-V on a cluster": -1.32}, "agreement": "The slab's 3 methods with dispersion agree on the sign, and span 0.32 eV, or 26% of r²SCAN+rVV10's value. RPBE, without dispersion, has the same sign as r²SCAN+rVV10.", "zero_point_term_to_add_eV": {"r²SCAN+rVV10": 0.02}}, {"quantity": "desorption energy of what leaves", "definition": "The energy of the products apart less that of the path's end. It includes the surface's relaxation afterwards, and no barrier to it was searched for. At the path's end the acid is a salt, with its proton on N141, 2.1 Å from the halide.", "eV": {"HSE06-D3(BJ)": 1.12, "rev-vdW-DF2": 1.03, "RPBE": 0.39, "ωB97M-V on a cluster": 1.0}, "zero_point_term_to_add_eV": {"r²SCAN+rVV10": -0.19}}], "rate_constants": {"about": "log₁₀ of rates in s⁻¹ over one saddle at one site, by harmonic transition-state theory. Each takes its method's energies, and r²SCAN+rVV10's quantum vibrations of the atoms that the zero-point terms cover, with those under 50 cm⁻¹ raised to that. The spread is that of the methods with dispersion. It isn't the whole error, since tunnelling, other paths, anharmonic motion and the other atoms' entropy are left out. None is given where a barrier is too low for the theory, or from a molecule that the method binds by under 3kT. They haven't been checked against measurements, and aren't rates of growth or etching.", "tables": [{"of": "From the adsorbed complex over saddle 2. The molecule can desorb instead, so this doesn't rank gases by how readily they react. In ωB97M-V on a cluster another saddle or minimum gives a larger rise, so there the step is probably slower. The products lie above this saddle, so the whole step can be far slower.", "rates": [{"celsius": 100, "log10_per_second": {"r²SCAN+rVV10": -0.4, "HSE06-D3(BJ)": 0.4, "rev-vdW-DF2": 0.5, "RPBE": 0.7, "ωB97M-V on a cluster": -0.7}, "spread_in_decades": 1.2}, {"celsius": 200, "log10_per_second": {"r²SCAN+rVV10": 2.3, "HSE06-D3(BJ)": 3.0, "rev-vdW-DF2": 3.0, "RPBE": 3.2, "ωB97M-V on a cluster": 2.1}, "spread_in_decades": 0.9}, {"celsius": 300, "log10_per_second": {"r²SCAN+rVV10": 4.1, "HSE06-D3(BJ)": 4.6, "rev-vdW-DF2": 4.6, "RPBE": 4.8, "ωB97M-V on a cluster": 3.9}, "spread_in_decades": 0.7}, {"celsius": 400, "log10_per_second": {"r²SCAN+rVV10": 5.3, "HSE06-D3(BJ)": 5.7, "rev-vdW-DF2": 5.8, "RPBE": 5.9, "ωB97M-V on a cluster": 5.1}, "spread_in_decades": 0.7}]}, {"of": "Backwards from the path's end over saddle 2. The molecule can desorb instead, so this doesn't rank gases by how readily they react. In ωB97M-V on a cluster another saddle or minimum gives a larger rise, so there the step is probably slower.", "rates": [{"celsius": 100, "log10_per_second": {"r²SCAN+rVV10": 10.4, "HSE06-D3(BJ)": 10.1, "rev-vdW-DF2": 9.8, "RPBE": 9.8, "ωB97M-V on a cluster": 10.7}, "spread_in_decades": 0.9}, {"celsius": 200, "log10_per_second": {"r²SCAN+rVV10": 10.8, "HSE06-D3(BJ)": 10.5, "rev-vdW-DF2": 10.3, "RPBE": 10.3, "ωB97M-V on a cluster": 11.0}, "spread_in_decades": 0.7}, {"celsius": 300, "log10_per_second": {"r²SCAN+rVV10": 11.0, "HSE06-D3(BJ)": 10.8, "rev-vdW-DF2": 10.7, "RPBE": 10.6, "ωB97M-V on a cluster": 11.2}, "spread_in_decades": 0.5}, {"celsius": 400, "log10_per_second": {"r²SCAN+rVV10": 11.2, "HSE06-D3(BJ)": 11.0, "rev-vdW-DF2": 10.9, "RPBE": 10.9, "ωB97M-V on a cluster": 11.4}, "spread_in_decades": 0.5}]}]}, "notes": ["Where two minima follow each other on the path, the saddle between them wasn't located. They can differ in conformation or in bonding.", "HSE06-D3(BJ)'s exact exchange is on VASP's coarser grid (PRECFOCK = Fast). "], "states": {"about": "All of these are r²SCAN+rVV10's, unless a key names another method. An atom's number is its place in the cell, and a bonded neighbour is any atom within about 1.3 times the sum of the covalent radii, which at a saddle can be a mere contact. Energies count from the surface before the step, with any arriving gas far away. An imaginary wavenumber is from DFT's curvature along a direction that the optimiser's model gave, so its size is roughly a lower limit. Stiff vibrations are the harmonic ones above 1300 cm⁻¹, of the atoms around the reacting bonds alone. A slab's gap and edges are those of the whole thin slab at its k-points, surface states and underside included, so they aren't the material's own. Where a molecule has no bound empty level, its LUMO is a state of its box. The dipole is the whole cell's, and is positive where its positive end is on top. Bader's charges are from VASP's smooth valence density, in basins that critic2 found, and in tests lay up to 0.23 e from those of our DFT code (about 6% of Si's, and 10% of H's). ", "in_order": [{"state": "the surface before the step", "is": "a minimum", "lengths_Å": {"N162–H164": 1.02, "H164–N141": 3.91}, "stiff_vibrations_per_cm": [1542, 1582, 3420, 3439, 3522, 3568], "bonded_neighbours_Å": {"N141": "H147 1.01, H145 1.02, Si89 1.73", "N162": "H165 1.02, H164 1.02, Ga157 1.91", "H164": "N162 1.02"}, "bader_charges_e": {"N141": -1.71, "N162": -1.36, "H164": 0.37}, "gap_eV": {"r²SCAN+rVV10": 3.74, "HSE06-D3(BJ)": 4.24}, "band_edges_from_the_vacuum_eV": {"r²SCAN+rVV10": {"highest_filled": -4.49, "lowest_empty": -0.75}, "HSE06-D3(BJ)": {"highest_filled": -5.1, "lowest_empty": -0.86}}, "dipole_e_Å": 0.55}, {"state": "the arriving gas", "is": "a molecule of TiCl₄", "lengths_Å": {"Ti166–Cl168": 2.17}, "bonded_neighbours_Å": {"Ti166": "Cl170 2.17, Cl169 2.17, Cl167 2.17, Cl168 2.17", "Cl168": "Ti166 2.17"}, "bader_charges_e": {"Ti166": 2.01, "Cl168": -0.5}, "homo_lumo_gap_eV": {"r²SCAN+rVV10": 4.08, "HSE06-D3(BJ)": 5.12}}, {"state": "the adsorbed complex", "is": "a minimum off the path, the lowest that was found with the gas whole, which may lie at another site", "energy_eV": -2.08, "lengths_Å": {"Ti166–Cl168": 2.32, "Ti166–N158": 2.2, "Ti166–N162": 2.24}, "stiff_vibrations_per_cm": [1525, 1548, 3458, 3520, 3540, 3617], "bonded_neighbours_Å": {"N158": "H161 1.02, H160 1.02, Ga157 1.92, Ti166 2.20", "N162": "H164 1.02, H165 1.02, Ga157 1.96, Ti166 2.24", "Ti166": "N158 2.20, N162 2.24, Cl167 2.23, Cl169 2.26, Cl168 2.32, Cl170 2.37", "Cl168": "Ti166 2.32"}, "bader_charges_e": {"N158": -1.41, "N162": -1.39, "Ti166": 2.12, "Cl168": -0.63, "sum over the atoms from the gas": -0.3}, "gap_eV": {"r²SCAN+rVV10": 2.01, "HSE06-D3(BJ)": 3.12}, "dipole_e_Å": -1.04, "other_bonds_since_the_reactants": "N151–Ga157 and N158–Ti166 formed"}, {"state": "the path's start", "is": "a minimum", "energy_eV": -1.21, "lengths_Å": {"Ti166–N162": 2.03, "N162–H164": 1.08, "Ti166–Cl168": 2.3, "H164–Cl168": 2.96, "H164–N141": 1.66}, "other_bonds_since_the_reactants": "N151–Ga157 formed, and N133–Ga157 parted"}, {"state": "saddle 1", "is": "a saddle", "energy_eV": -1.14, "lengths_Å": {"Ti166–N162": 1.95, "N162–H164": 1.27, "Ti166–Cl168": 2.35, "H164–Cl168": 2.91, "H164–N141": 1.31}, "angles_deg": {"H164–N162–Ti166": 94, "Cl168–Ti166–N162": 86}, "imaginary_wavenumber_per_cm": 737, "stiff_vibrations_per_cm": [1489, 1573, 1592, 3310, 3421, 3534], "bonded_neighbours_Å": {"N141": "H145 1.01, H147 1.03, H164 1.31, Si89 1.76", "N162": "H165 1.02, H164 1.27, Ti166 1.95, Ga157 1.96", "H164": "N162 1.27, N141 1.31", "Ti166": "N162 1.95, Cl170 2.21, Cl169 2.29, Cl168 2.35, Cl167 2.36", "Cl168": "Ti166 2.35"}, "bader_charges_e": {"N141": -1.62, "N162": -1.42, "H164": 0.49, "Ti166": 2.08, "Cl168": -0.65}, "gap_eV": {"r²SCAN+rVV10": 1.89, "HSE06-D3(BJ)": 2.96}, "dipole_e_Å": -0.77, "other_bonds_since_the_reactants": "N151–Ga157 formed, and N133–Ga157 parted"}, {"state": "intermediate 1", "is": "a minimum", "energy_eV": -1.26, "lengths_Å": {"Ti166–N162": 1.88, "N162–H164": 1.72, "Ti166–Cl168": 2.35, "H164–Cl168": 2.91, "H164–N141": 1.06}, "other_bonds_since_the_reactants": "N151–Ga157 formed, and N133–Ga157 parted"}, {"state": "intermediate 2", "is": "a minimum", "energy_eV": -1.25, "lengths_Å": {"Ti166–N162": 1.84, "N162–H164": 2.34, "Ti166–Cl168": 2.44, "H164–Cl168": 2.26, "H164–N141": 1.03}, "other_bonds_since_the_reactants": "N151–Ga157 formed, and N133–Ga157 parted"}, {"state": "saddle 2", "is": "a saddle", "energy_eV": -1.12, "lengths_Å": {"Ti166–N162": 1.8, "N162–H164": 2.51, "Ti166–Cl168": 3.09, "H164–Cl168": 2.01, "H164–N141": 1.06}, "angles_deg": {"H164–N162–Ti166": 90, "Cl168–Ti166–N162": 71}, "stiff_vibrations_per_cm": [1414, 1558, 1621, 2777, 3161, 3400, 3461], "bonded_neighbours_Å": {"N141": "H147 1.02, H145 1.02, H164 1.06, Si89 1.82", "N162": "H165 1.04, Ti166 1.80, Ga157 1.91", "H164": "N141 1.06", "Ti166": "N162 1.80, Cl170 2.20, Cl167 2.26, Cl169 2.28", "Cl168": "none"}, "bader_charges_e": {"N141": -1.56, "N162": -1.41, "H164": 0.53, "Ti166": 2.02, "Cl168": -0.76}, "gap_eV": {"r²SCAN+rVV10": 2.29, "HSE06-D3(BJ)": 3.41}, "dipole_e_Å": -0.93, "other_bonds_since_the_reactants": "N151–Ga157 formed, and N133–Ga157 parted"}, {"state": "the path's end", "is": "a minimum", "energy_eV": -1.24, "lengths_Å": {"Ti166–N162": 1.78, "N162–H164": 2.55, "Ti166–Cl168": 3.89, "H164–Cl168": 2.1, "H164–N141": 1.06}, "stiff_vibrations_per_cm": [1393, 1553, 1630, 2765, 2868, 3383, 3463], "bonded_neighbours_Å": {"N141": "H147 1.02, H145 1.02, H164 1.06, Si89 1.83", "N162": "H165 1.06, Ti166 1.78, Ga157 1.95", "H164": "N141 1.06", "Ti166": "N162 1.78, Cl170 2.20, Cl167 2.25, Cl169 2.26", "Cl168": "none"}, "bader_charges_e": {"N141": -1.56, "N162": -1.4, "H164": 0.53, "Ti166": 2.0, "Cl168": -0.76}, "gap_eV": {"r²SCAN+rVV10": 2.15, "HSE06-D3(BJ)": 3.25}, "dipole_e_Å": -0.74, "other_bonds_since_the_reactants": "N151–Ga157 formed, and N133–Ga157 parted"}, {"state": "the surface after the step", "is": "a minimum", "lengths_Å": {"Ti166–N162": 1.76}, "stiff_vibrations_per_cm": [1543, 2869, 3453, 3584], "bonded_neighbours_Å": {"N141": "H145 1.01, H147 1.02, Si89 1.74", "N162": "H165 1.05, Ti166 1.76, Ga157 1.95", "Ti166": "N162 1.76, Cl169 2.21, Cl170 2.25, Cl167 2.26"}, "bader_charges_e": {"N141": -1.65, "N162": -1.43, "Ti166": 2.0}, "gap_eV": {"r²SCAN+rVV10": 2.28, "HSE06-D3(BJ)": 3.35}, "band_edges_from_the_vacuum_eV": {"r²SCAN+rVV10": {"highest_filled": -5.72, "lowest_empty": -3.43}, "HSE06-D3(BJ)": {"highest_filled": -6.31, "lowest_empty": -2.95}}, "dipole_e_Å": -0.47, "other_bonds_since_the_reactants": "N151–Ga157 formed"}, {"state": "the leaving gas", "is": "a molecule of HCl", "lengths_Å": {"H164–Cl168": 1.28}, "stiff_vibrations_per_cm": [2972], "bonded_neighbours_Å": {"H164": "Cl168 1.28", "Cl168": "H164 1.28"}, "bader_charges_e": {"H164": 0.29, "Cl168": -0.29}, "homo_lumo_gap_eV": {"r²SCAN+rVV10": 7.8, "HSE06-D3(BJ)": 8.31}}]}, "structures": {"about": "Positions in Å of the reacting groups and the atoms that hold them, with the vacuum along +z. The slab is periodic in its plane, so two bonded atoms may be printed a cell apart. The minima and saddles are r²SCAN+rVV10's.", "the path's start": "Si89 10.48 0.22 13.00; N141 10.96 1.07 14.43; H145 10.32 1.73 14.85; H147 11.89 1.49 14.38; Ga157 11.36 -2.29 14.63; N162 11.24 -1.02 16.16; H164 11.06 -0.12 15.58; H165 10.33 -1.22 16.58; Ti166 12.19 -0.08 17.69; Cl167 14.27 -0.86 16.92; Cl168 10.10 0.70 18.26; Cl169 12.91 2.02 17.33; Cl170 12.44 -1.16 19.59", "saddle 1": "Si89 10.46 0.20 12.95; N141 11.00 1.05 14.39; H145 10.39 1.75 14.79; H147 11.93 1.46 14.26; Ga157 11.35 -2.25 14.66; N162 11.19 -0.89 16.07; H164 11.09 0.11 15.29; H165 10.24 -0.99 16.42; Ti166 12.03 0.11 17.51; Cl167 14.14 -0.84 17.03; Cl168 9.96 1.20 17.74; Cl169 12.96 2.15 17.02; Cl170 11.93 -0.81 19.51", "saddle 2": "Si89 10.45 0.20 12.92; N141 10.86 1.29 14.32; H145 10.65 2.25 14.03; H147 11.84 1.28 14.61; Ga157 11.27 -2.26 14.64; N162 11.23 -1.00 16.08; H164 10.26 1.13 15.18; H165 10.25 -0.73 16.29; Ti166 12.01 -0.07 17.42; Cl167 14.07 -1.01 17.38; Cl168 9.19 1.07 16.88; Cl169 12.64 2.05 16.87; Cl170 11.20 -0.55 19.41", "the path's end": "Si89 10.44 0.20 12.92; N141 10.80 1.22 14.40; H145 10.52 2.18 14.16; H147 11.77 1.24 14.71; Ga157 11.31 -2.24 14.67; N162 11.53 -1.00 16.16; H164 10.18 0.93 15.20; H165 10.57 -0.70 16.49; Ti166 12.61 -0.29 17.38; Cl167 14.67 -1.15 17.09; Cl168 8.83 0.33 16.69; Cl169 12.77 1.92 16.95; Cl170 11.83 -0.69 19.39"}, "notes_on_the_results": {"doubts": ["The path's start lies 0.86 eV above the adsorbed complex. No path up to it was converged, so a higher saddle may lie there. Or a much easier way may start from that complex.", "This path's product lies 0.6 eV above the lowest that was found in r²SCAN+rVV10, so the rise to it is this path's alone, and the step's may be far lower."]}, "run_times": ["search for the lowest product with the learned potential PET-MAD and D3(BJ), 4 runs (170 to 172 atoms): 524 to 1,481 s each on 16 vCPUs (AMD EPYC).", "first guesses at the step's saddles with the learned potential PET-MAD and D3(BJ), 4 runs (170 to 172 atoms): 449 to 1,207 s each on 16 vCPUs (AMD EPYC, Intel Xeon).", "relaxations with a learned potential, and not DFT, 5 runs (165 to 170 atoms): 39 to 54 s each on one shared H100.", "checks of the proposed structures with the learned potential PET-MAD and D3(BJ), 5 runs (170 to 172 atoms): 35 to 483 s each on 8 vCPUs (AMD EPYC, Intel Xeon).", "search for the step's paths with the learned potential PET-MAD and D3(BJ) (170 atoms): 14,419 s on 16 vCPUs (AMD EPYC).", "searches for saddles and their ends with a learned potential, and not DFT, 3 runs (170 atoms): 26 to 204 s each on one shared H100.", "single points of a molecule or a capped cluster in HSE06-D3(BJ), ωB97M-V, r²SCAN+rVV10, in a triple-zeta basis, in PySCF, 6 runs (29 to 34 atoms): 211 to 609 s each on 16 vCPUs (AMD EPYC).", "single points of a molecule or a capped cluster in HSE06-D3(BJ), ωB97M-V, r²SCAN+rVV10, in a triple-zeta basis, in PySCF, 2 runs (2 to 5 atoms): 6 to 45 s each on 8 vCPUs (AMD EPYC, Intel Xeon)."]}